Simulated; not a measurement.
{"formula": "Ca4CdTe5", "space_group": "R-3m", "property": "orbital make-up of the electronic states", "method": {"name": "r²SCAN+rVV10, with Löwdin's projections of the states", "program": "our DFT code", "known_error": "In our tests on 61 crystals, our DFT code and VASP agreed within 0.05 eV on a centre and 1 point on a share nine times in ten, but another choice of orbitals often changes a share by 10 to 60% of itself, and typically moves a centre by 0.1 eV, or by 0.3 for an early metal's d and 0.7 for a metal's p."}, "notes": ["Our DFT code projects the states on free atoms' orbitals, made orthogonal by Löwdin's method, and our own script averages over energy, so counts and shares are approximate.", "A shell's centre is the mean energy of the middle 80% of its filled states, over all its element's atoms, and its marks are the means around their 10% and 90% points. Its count includes its share of the bonds, so a formally empty shell has one too.", "In our tests against measurement (in arXiv:1505.05245 and arXiv:2007.11150), r²SCAN put the d states of Zn and Cd 1.6 to 3.2 eV too high.", "Energies are from the valence-band top, and states are counted down to −17 eV. A shell may have gaps between its marks, so its centre is a mean and needn't be a level. Weight in a distant band can pull a mark far out, and the centre too.", "The shares of the highest filled and the lowest empty state are means over any states that are degenerate with them. Those within 0.3 eV can differ, since a flatter band nearby can outweigh that state.", "The empty d shell of Ca is projected on for the shares, and not for the counts.", "The d shell of Ca is wide enough to take in part of the neighbours' states, so its weight in the filled states can be too high.", "These states are calculated without spin–orbit coupling, which would split Te 5p.", "The remaining notes are on the crystal's structure and ground state.", "The gap in r²SCAN+rVV10 is typically 20 to 30% too narrow, by our tests.", "With spin–orbit coupling a gap in r²SCAN+rVV10 is usually too narrow, so it needn't be nearer the real one than the gap without."], "caution": "Some of these results are doubtful; see the notes after them.", "values": {"filled_shells": {"Cd 4d": {"electrons_per_atom": 10.0, "centre_eV": -8.31, "lower_mark_eV": -8.5, "upper_mark_eV": -8.1}, "Te 5s": {"electrons_per_atom": 1.9, "centre_eV": -10.25, "lower_mark_eV": -10.6, "upper_mark_eV": -9.4}, "Te 5p": {"electrons_per_atom": 5.3, "centre_eV": -1.71, "lower_mark_eV": -3.1, "upper_mark_eV": -0.6}}, "shares_within_0.3_eV_of_the_valence_band_top_percent": {"Te 5p": 92, "Ca 3d": 5, "Cd 4d": 1, "the rest": 1}, "shares_within_0.3_eV_of_the_conduction_band_bottom_percent": {"Ca 3d": 18, "Te 5p": 17, "Te 5s": 2, "the rest": 63}, "shares_of_the_highest_filled_state_percent": {"Te 5p": 98, "Cd 4d": 1, "the rest": 1}, "shares_of_the_lowest_empty_state_percent": {"Ca 3d": 20, "Te 5p": 14, "Te 5s": 2, "the rest": 64}}, "structure": {"cell": {"a": 4.451, "c": 54.431}, "sites": [["Ca", "6c", 0, 0, 0.2006], ["Ca", "6c", 0, 0, 0.3984], ["Cd", "3a", 0, 0, 0], ["Te", "3b", 0, 0, 0.5], ["Te", "6c", 0, 0, 0.0989], ["Te", "6c", 0, 0, 0.3027]], "relaxed_in": "r²SCAN+rVV10", "starting_structure": "a calculated one from the Alexandria database"}, "ground_state": {"method": "r²SCAN+rVV10", "program": "our DFT code", "energy_above_hull_meV_per_atom": 43, "magnetic_order": "none"}, "notes_on_the_results": {"notes": ["The rest of the states lies in shells that aren't named, such as most elements' outer s, or in no orbital, as between the atoms. At the conduction-band bottom it is so large that the named shells are a poor description. Most metals' empty p shells aren't projected on, so their neighbours' counts and shares take in part of that weight."]}, "run_times": {"this_property": ["Our DFT code, r²SCAN+rVV10 single point with density of states, 2 runs (10 atoms, 7×7×7 k-mesh, 15×15×15 k-mesh for the density of states): 61 to 91 s each on 16 vCPUs (Intel Xeon).", "Of these, the runs added for the analysis of the shells (methods run: r²SCAN+rVV10) used 16 vCPU-minutes.", "Of these, the runs added for the analysis of the band edges (methods run: r²SCAN+rVV10) used 24 vCPU-minutes.", "A calculation may also rest on runs that weren't added for it."]}}